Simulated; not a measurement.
{"formula": "BaPb3Br4F4", "space_group": "P4mm", "property": "relaxed structure and formation energy", "method": {"name": "r²SCAN", "program": "dft", "known_error": "On oxides and halides in our tests, it missed measured formation enthalpies by 0.07 eV per atom and volumes by 1% on average. Its competing phases and elements may have used any of our builds. Put on one zero, their energies agreed within 0.13 meV per atom in nine of ten, but about one magnetic run in fifty ended in another state."}, "notes": ["A learned potential took the relaxation's first steps, and DFT finished it. No distortion of lower symmetry was looked for, except any that an order of spins or orbitals brings, so the crystal may be unstable against one.", "The values with spin–orbit coupling rest on a further run, with no atom moved. All the others leave it out. In our tests on four compounds of Pb, formation energies lay 0.12 eV per atom below measured enthalpies on average without the coupling, and 0.03 below with it.", "The hull is built from a list of measured and predicted phases of these elements, in the same method. Most of those were relaxed by a learned potential and then loosely by DFT, which in a few left the potential's cell as it was.", "Without spin–orbit coupling, which lowers free atoms of Tl, Pb, Bi and Po, the cohesive energy is too high.", "A label such as Pb1 counts that element's sites, in the structure's order.", "The formation energy is relative to bcc Ba, fcc Pb, solid Br₂ and F₂ molecules.", "Our list of phases has no other structure of this formula, so none was compared.", "Without spin–orbit coupling, the gap in r²SCAN of a halide of Tl or Pb is typically about 10% too narrow.", "With spin–orbit coupling a gap in r²SCAN is usually too narrow, so it needn't be nearer the real one than the gap without."], "values": {"formation_energy_eV_per_atom": -2.244, "energy_above_hull_meV_per_atom": 12, "cohesive_energy_eV_per_atom": 3.85, "band_gap_eV": 3.35, "gap_is_direct": true, "least_direct_gap_eV": 3.35, "density_g_per_cm3": 6.91, "volume_Å3_per_atom": 23.13, "magnetic_order": "none", "formation_energy_with_spin_orbit_eV_per_atom": -2.154, "band_gap_with_spin_orbit_eV": 2.97, "least_direct_gap_with_spin_orbit_eV": 2.97, "dimensions_of_bonding": 3, "is_polar": true, "nearest_neighbours_Å": {"Pb–F": 2.56, "Ba–F": 2.63, "Pb–Br": 3.24, "Ba–Br": 3.3}, "neighbours": {"Ba": "4 F at 2.63 Å and 5 Br (4 at 3.30 and 1 at 3.63 Å) [1 more Br at 4.13 Å]", "Pb1, Pb2 and Pb3": "4 F at 2.56 to 2.57 Å and 5 Br at 3.24 to 3.47 Å [more Br from 3.99 Å]", "Br1 and Br3": "5 Pb at 3.24 to 3.42 Å", "Br2": "4 Pb at 3.24 Å and 1 Ba at 3.63 Å", "Br4": "4 Ba at 3.30 Å and 1 Pb at 3.47 Å", "F1": "2 Pb at 2.57 Å and 2 Ba at 2.63 Å", "F2": "4 Pb at 2.56 Å"}, "lowest_mixture_of_other_formulas": [{"formula": "PbBrF", "space_group": "P4/nmm", "share_of_atoms": 0.75, "formation_energy_eV_per_atom": -1.86, "structure_is_from": "the Materials Project"}, {"formula": "BaBrF", "space_group": "P4/nmm", "share_of_atoms": 0.25, "formation_energy_eV_per_atom": -3.441, "structure_is_from": "the Materials Project"}], "energy_above_that_mixture_meV_per_atom": 12}, "structure": {"cell": {"a": 4.278, "c": 15.17}, "sites": [["Ba", "1a", 0, 0, 0], ["Pb", "1a", 0, 0, 0.4976], ["Pb", "1b", 0.5, 0.5, 0.1954], ["Pb", "1b", 0.5, 0.5, 0.684], ["Br", "1a", 0, 0, 0.2722], ["Br", "1a", 0, 0, 0.7608], ["Br", "1b", 0.5, 0.5, 0.421], ["Br", "1b", 0.5, 0.5, 0.9125], ["F", "2c", 0.5, 0, 0.101], ["F", "2c", 0.5, 0, 0.5908]], "relaxed_in": "r²SCAN", "before_relaxation": {"source": "a calculated one, made by putting other elements into a structure from the Materials Project or the Crystallography Open Database and relaxing it with the learned potential PET-OMat", "space_group": "P4mm", "cell": {"a": 4.309, "c": 15.446}, "sites": [["Ba", "1a", 0, 0, 0], ["Pb", "1a", 0, 0, 0.4971], ["Pb", "1b", 0.5, 0.5, 0.197], ["Pb", "1b", 0.5, 0.5, 0.6847], ["Br", "1a", 0, 0, 0.2734], ["Br", "1a", 0, 0, 0.7614], ["Br", "1b", 0.5, 0.5, 0.4199], ["Br", "1b", 0.5, 0.5, 0.9101], ["F", "2c", 0.5, 0, 0.1013], ["F", "2c", 0.5, 0, 0.5905]]}}, "notes_on_the_results": {"notes": ["Through its 5 Br and 4 F, Ba shares faces with 4 Ba, edges with 8 Pb, and corners with 4 Ba. Through its 5 Br and 4 F, Pb1 shares faces with 4 Pb, edges with 8 Pb, and corners with 4 Pb. Through their 5 Br and 4 F, Pb2 and Pb3 each share faces with 4 Pb, edges with 4 Ba and 4 Pb, and corners with 4 Pb.", "No moments survive from a start with parallel spins.", "The band gap is direct, at Γ."]}, "run_times": {"relaxation_and_ground_state": ["r²SCAN single point, 2 runs (12 atoms, 32 k-points): 11 s and 20 s (spin-polarised) on 4 vCPUs (Intel Xeon).", "r²SCAN relaxation (12 atoms, 32 k-points, 6 steps): 23 s on 4 vCPUs (Intel Xeon).", "r²SCAN relaxation (12 atoms, 144 k-points, 2 steps): 8 s on 16 vCPUs (Intel Xeon).", "r²SCAN single point with band energies, 3 runs (12 atoms, 32 k-points): from 12 s (bands at 10 k-points) to 25 s (bands at 42 k-points) on 4 vCPUs (Intel Xeon), summing to 49 s.", "r²SCAN+SOC single point with band energies, 2 runs (12 atoms, 32 k-points): 11 s (with a search for the band edges over many further k-points) and 20 s (bands at 9 k-points) on 16 vCPUs (Intel Xeon).", "Together these used 17 vCPU-minutes."]}}